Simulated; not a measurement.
{"step": "WF6* → WF5* + F*", "face": "tetragonal WSi₂(112)", "about": "Part of a network of reactions for the thermal atomic layer deposition of WSi2 on itself. The slab was cut from the crystal at rev-vdW-DF2's lattice (a = 3.226, c = 7.858 Å), and is 8.4 Å thick, with its lowest 57% of atoms held and Si outermost. In rev-vdW-DF2 it had the lowest surface energy of 19 endings of 9 low-index faces that aren't polar, each in its smallest cell, at chemical potentials midway between those of the film's equilibria with its two neighbouring solids. In rev-vdW-DF2's tests of this slab with Cl, CO and an adatom, a finer k-mesh than the energies' moved an energy of adsorption by up to 0.005 eV (0.3%), a wider cell (where the site was the same) by 0.04 eV (2.4%), and more held layers by 0.09 eV (5.5%), where the percentages are of those energies' mean size. Its outer atoms shift off their symmetric places, in patterns that lie within 0.02 eV a cell of one another. The film is taken to be this form of the crystal, though it may grow in another, or be amorphous.", "method": "Plane-wave PAW DFT in our DFT code. rev-vdW-DF2 made the structures and vibrations, from starts that learned potentials proposed, and r²SCAN+rVV10, optB88-vdW and RPBE are single points on those structures. optB88-vdW is close kin to rev-vdW-DF2, so their agreement shows little, and RPBE has no dispersion, so it binds large fragments too weakly. A star marks what is adsorbed. Each fragment is alone in its cell on a clean face, where a film that grows is crowded and rough. Energies are electronic, with no zero-point energy unless they say so. The slab is W24Si60, with its lowest 48 atoms held, in a cell of 1.24 nm² by 27.5 Å, with a dipole correction. Its k-mesh is 2×2 shifted for structures and 3×3 for energies, which are extrapolated from a Gaussian smearing of 0.2 eV. Each energy had a search for lower electronic states. rev-vdW-DF2's also tested for a magnet, and the other methods have spin only where it found one. Wavenumbers are with the slab held still, so by the reduced mass the stretch of a bond to one of its atoms is too low, by up to about half where that atom is much the lighter. Reactants and products are each at their lowest found, and apart, from runs that aren't among those timed here. For a metal complex that any cycle doses, a whole silane, H2, O2, O3 and N2O, that is only among the forms in which it lands from the gas. Free molecules and solids were relaxed in rev-vdW-DF2 too, in cells and meshes of their own, and each method has one cutoff for them and the slab. Atoms count as bonded within 1.22 times the sum of their covalent radii plus 0.1 Å, and hollows of different stacking aren't told apart.", "search": "The learned potential PET-MAD began 18 scans and 40 guesses with the bonds half made, and refined the lowest, which it also tried at 24 other places. Another learned potential climbed from 32 copies of the lowest tops. DFT tried 2 of the lowest paths, and a lower one may exist. Moves between sites and conformers are taken to be faster than the step. One calculator jumped between all these structures, which is the likely cause of any warning on its trajectory's energy.", "known_errors": ["Against 15 barriers of small molecules on Ru, Rh, Ir and NiAl, derived from measurements (three are those of functionals that match molecular beams, one of them RPBE), the mean absolute error was 0.41 eV (46% of the mean size) in rev-vdW-DF2, 0.50 (55%) in r²SCAN+rVV10, 0.35 (39%) in optB88-vdW and 0.16 (18%) in RPBE. On average rev-vdW-DF2 put the 7 from the gas 0.56 eV (77%) too low, the 5 splittings on the surface 0.29 eV (31%) too low and the 3 recombinations 0.28 eV (22%) too high. In rev-vdW-DF2, 29 differences between them of over 0.2 eV (0.87 on average) were 58% off, and 86% had the right sign. So rev-vdW-DF2 missed our pass mark (0.2 eV and 25%, with differences under 50% off and 85% right in sign). RPBE met it. Trends between faces are barely tested. No measured case had a halogen, a precursor or a large ligand, or was on Mo or a silicide.", "In all 26 whole reactions that were checked against tabulated enthalpies (of metal halides, carbonyls and RuO₄), all four methods put the way from the gaseous precursor to the film too far uphill, by a mean 1.6 to 1.9 eV a molecule (47% to 57% of the mean size). Their spread doesn't show this error, and how it's shared among the steps is unknown.", "A random 162 steps were searched again on PET-MAD alone, about three times as hard and from another seed. In rev-vdW-DF2 its top was over 0.1 eV lower (about 14% of a typical barrier) in 24, and that much higher in 11. Only 10 of the lower ones were converged saddles that lead to the products, and those were at most 0.5 eV lower.", "As a test of the program alone, VASP made r²SCAN+rVV10 single points on the same structures for 1099 steps of smaller fragments without spin. Its barriers differed from our DFT code's by a mean 0.004 eV (0.6% of their mean size), and by at most 0.03."], "outcome": "The top is a saddle that was converged on DFT's forces, with a negative curvature along its mode. DFT relaxations from its two sides gave the structures before and after it. Those could stop at 0.05 eV/Å, so either may be a shelf and no true minimum. The saddle's mode hardly changes the reacting W–F distance, so it's mainly another motion, such as a turn, a slide or an approach to the slab.", "top_above_the_reactants_eV": {"rev-vdW-DF2": 0.08, "r²SCAN+rVV10": 0.08, "optB88-vdW": 0.11, "RPBE": 0.29, "range": "0.21 eV, 150% of their mean size (0.03 eV without RPBE)"}, "top_above_the_free_molecule_eV": {"rev-vdW-DF2": -0.89, "r²SCAN+rVV10": -1.36, "optB88-vdW": -1.02, "RPBE": 0.02, "range": "1.38 eV, 168% of their mean size (0.47 eV without RPBE)", "signs": "too near zero to tell"}, "reaction_energy_eV": {"rev-vdW-DF2": -1.27, "r²SCAN+rVV10": -1.25, "optB88-vdW": -1.22, "RPBE": -1.07, "range": "0.20 eV, 17% of their mean size (0.05 eV without RPBE)", "signs": "agree"}, "rates": {"about": "By transition-state theory, at kT/h over the highest in free energy of the top and the two sides, with no tunnelling, diffusion or count of equivalent paths. Where two fragments meet, a constant is per site, and is to be multiplied by both coverages. The adsorbate's atoms vibrate harmonically on a rigid slab, with imaginary modes and those under 50 cm⁻¹ raised to that, which understates the entropy of what is loosely bound.", "°C": [200, 300, 400], "forward": {"rev-vdW-DF2_zero_point_change_to_the_top_eV": 0.02, "rev-vdW-DF2_prefactor_over_the_top_at_300_°C_per_s": "5.7e+11", "log10_rate_constant_per_s": {"rev-vdW-DF2": [10.7, 10.9, 11.0], "r²SCAN+rVV10": [10.7, 10.9, 11.0], "optB88-vdW": [10.4, 10.6, 10.8], "RPBE": [8.6, 9.1, 9.5], "range": [2.1, 1.8, 1.5], "range_without_RPBE": [0.3, 0.3, 0.2]}}, "backward": {"rev-vdW-DF2_zero_point_change_to_the_top_eV": 0.0, "rev-vdW-DF2_prefactor_over_the_top_at_300_°C_per_s": "2.2e+12", "log10_rate_constant_per_s": {"rev-vdW-DF2": [-2.1, 0.4, 2.2], "r²SCAN+rVV10": [-1.9, 0.6, 2.4], "optB88-vdW": [-1.8, 0.6, 2.4], "RPBE": [-2.1, 0.4, 2.2], "range": [0.3, 0.2, 0.2], "range_without_RPBE": [0.3, 0.2, 0.2]}}, "from_the_gas": {"about": "Of an ideal gas that is trapped at every collision, and then either leaves or takes this step, on 15 sites a nm².", "collisions_per_site_and_s_at_10_Pa": [4700.0, 4300.0, 3900.0], "log10_chance_per_collision": {"rev-vdW-DF2": [0.0, 0.0, 0.0], "r²SCAN+rVV10": [0.0, 0.0, 0.0], "optB88-vdW": [0.0, 0.0, 0.0], "RPBE": [-4.4, -4.2, -4.0], "range": [4.4, 4.2, 4.0], "range_without_RPBE": [0.0, 0.0, 0.0]}}}, "in_rev-vdW-DF2": {"apart": {"WF6*": "F to 1 Si (×2)", "WF5*": "W to 1 Si and 1 W; F to 1 Si", "F*": "F to 1 Si"}, "along_the_path": {"before": {"eV_against_the_top_on_the_structures_mesh": -0.1, "parting_W1–F7_Å": 2.27, "bonded": "F to 1 Si (×2)"}, "top": {"eV_against_the_top_on_the_structures_mesh": 0.0, "parting_W1–F7_Å": 2.27, "bonded": "F to 1 Si (×2)"}, "after": {"eV_against_the_top_on_the_structures_mesh": -0.65, "parting_W1–F7_Å": 3.92, "bonded": "W to 2 Si; F to 1 Si (×2)"}}, "at_the_top": {"bonds_to_the_slab_Å": {"F6–Si(s)": [1.71], "F7–Si(s)": [1.7]}, "own_bonds_Å": {"W1–F2": 1.87, "W1–F3": 1.88, "W1–F4": 1.85, "W1–F5": 1.87, "W1–F6": 2.27, "W1–F7": 2.27}, "bader_charge_e": -1.42, "bader_charges_e": {"W1": 2.64, "F2": -0.56, "F3": -0.64, "F4": -0.56, "F5": -0.61, "F6": -0.85, "F7": -0.85}, "work_function_eV": {"clean": 4.63, "with_it": 5.23}, "moment_of_the_cell_μB": 0.64, "largest_move_of_a_slab_atom_Å": 0.11, "wavenumbers_cm-1": "26i 46 53 71 91 113 142 161 185 201 213 230 249 271 287 504 521 589 631 636 673", "structure_Å": "W1 0.00 0.00 2.45; F2 -0.87 -0.85 3.86; F3 -1.65 0.75 1.97; F4 0.47 1.33 3.64; F5 1.41 -1.22 2.46; F6 1.74 1.22 1.66; F7 -1.09 -1.83 1.67; Si(s) 2.10 1.31 -0.02; Si(s) -1.11 -1.93 -0.02"}}, "notes": ["WF6* is taken as it lands from the gas, with no full bond from its W to the slab. A form with one may be much lower, and may be the one in which it lands on another face."], "run_times": ["a search for a fragment's poses with the learned potential PET-MAD (91 atoms): 800 s on 16 vCPUs (AMD EPYC).", "a search for a step's saddles with the learned potential PET-MAD (91 atoms): 2,045 s on 16 vCPUs (AMD EPYC).", "rev-vdW-DF2 search for a saddle and its ends in our DFT code, with the learned potential PET-MAD choosing the steps, 2 runs (91 atoms): 753 to 2,039 s each on 16 vCPUs (AMD EPYC).", "rev-vdW-DF2 relaxation of a slab in our DFT code (84 atoms): 26 s on 16 vCPUs (AMD EPYC).", "rev-vdW-DF2 single point on a slab in our DFT code, with a search for lower electronic states, 3 runs (84 to 91 atoms): 15 to 322 s each on 16 vCPUs (AMD EPYC).", "r²SCAN+rVV10 single point on a slab in our DFT code, with a search for lower electronic states, 2 runs (84 to 91 atoms): 90 to 691 s each on 16 vCPUs (AMD EPYC).", "optB88-vdW single point on a slab in our DFT code, with a search for lower electronic states, 2 runs (84 to 91 atoms): 30 to 295 s each on 16 vCPUs (AMD EPYC).", "RPBE single point on a slab in our DFT code, with a search for lower electronic states, 2 runs (84 to 91 atoms): 39 to 213 s each on 16 vCPUs (AMD EPYC, Intel Xeon).", "searches for saddles and their ends with a learned potential, and not DFT (91 atoms): 32 s on one shared H100.", "rev-vdW-DF2 force constants of an adsorbate by finite differences in our DFT code, 2 runs (91 atoms): 442 to 671 s each on 16 vCPUs (AMD EPYC)."]}